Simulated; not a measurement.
{"formula": "Nb5Te", "space_group": "Cmmm", "property": "orbital make-up of the electronic states", "method": {"name": "r²SCAN, with Löwdin's projections of the states", "program": "our DFT code", "known_error": "In our tests on 61 crystals, our DFT code and VASP agreed within 0.05 eV on a centre and 1 point on a share nine times in ten, but another choice of orbitals often changes a share by 10 to 60% of itself, and typically moves a centre by 0.1 eV, or by 0.3 for an early metal's d and 0.7 for a metal's p."}, "notes": ["Our DFT code projects the states on free atoms' orbitals, made orthogonal by Löwdin's method, and our own script averages over energy, so counts and shares are approximate.", "A shell's centre is the mean energy of the middle 80% of its filled states, over all its element's atoms, and its marks are the means around their 10% and 90% points. Its count includes its share of the bonds, so a formally empty shell has one too.", "Energies are from the Fermi level, and states are counted down to −17 eV. A shell may have gaps between its marks, so its centre is a mean and needn't be a level. Weight in a distant band can pull a mark far out, and the centre too.", "Densities of states are of both spins, and are converged to about 5%, except beside narrow peaks and in dips. Those at the Fermi level are averaged over about 0.1 eV, so beside a steep edge they take in its tail.", "The rest of the states lies in shells that aren't named, such as most elements' outer s, or in no orbital, as between the atoms. Most metals' empty p shells aren't projected on, so their neighbours' counts and shares take in part of that weight.", "These states are calculated without spin–orbit coupling, which would split Te 5p."], "values": {"filled_shells": {"Nb 4d": {"electrons_per_atom": 4.3, "centre_eV": -1.94, "lower_mark_eV": -4.4, "upper_mark_eV": -0.5}, "Te 5s": {"electrons_per_atom": 1.5, "centre_eV": -13.44, "lower_mark_eV": -14.0, "upper_mark_eV": -9.9}, "Te 5p": {"electrons_per_atom": 4.0, "centre_eV": -5.5, "lower_mark_eV": -6.8, "upper_mark_eV": -2.4}}, "states_at_the_fermi_level_per_eV_per_atom": 0.62, "mean_states_per_eV_per_atom_in_ranges_from_the_fermi_level": {"−1.5 to 0 eV": 1.06, "−0.3 to 0 eV": 0.75, "0 to 0.3 eV": 0.61, "0 to 1.5 eV": 0.73}, "shares_at_the_fermi_level_percent": {"Nb 4d": 86, "Te 5p": 2, "Te 5s": 1, "the rest": 12}, "states_at_the_fermi_level_per_eV_per_atom_of_its_element": {"Nb 4d": 0.64, "Te 5s": 0.022, "Te 5p": 0.069}}, "structure": {"cell": {"a": 4.589, "b": 13.768, "c": 3.513}, "sites": [["Nb", "2a", 0, 0, 0], ["Nb", "4i", 0, 0.3278, 0], ["Nb", "4j", 0, 0.1638, 0.5], ["Te", "2c", 0.5, 0, 0.5]], "relaxed_in": "r²SCAN", "starting_structure": "a calculated one from the Alexandria database"}, "ground_state": {"method": "r²SCAN", "program": "our DFT code", "energy_above_hull_meV_per_atom": 75, "magnetic_order": "none"}, "notes_on_the_results": {"notes": ["Within 1.5 eV of the Fermi level the density of states, per eV and atom and averaged over about 0.1 eV, is highest (1.59) at −1.35 eV. Within 1.5 eV of the Fermi level it is lowest (0.60) at +0.10 eV."]}, "run_times": {"this_property": ["Our DFT code, r²SCAN single point with density of states (6 atoms, 640 k-points, 4,275-point k-mesh for the density of states): 25 s on 16 vCPUs (AMD EPYC)."]}}